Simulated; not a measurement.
{"formula": "CeY2N3", "space_group": "P-3m1", "property": "electric field gradients and quadrupole couplings", "method": {"name": "r²SCAN", "program": "dft", "known_error": "In our tests on 74 crystals, none a known magnet or with a U, 83 quadrupole couplings lay typically 10% from the measured ones, but small ones can be far off, and in four salts with nearly degenerate d orbitals Fe's Mössbauer splittings were mostly 1.6 to 3 times too large."}, "notes": ["The gradients are for atoms at rest. Vzz is the tensor's principal value of largest size. A coupling is the size of eQVzz/h, for the isotope's tabulated quadrupole moment Q (Stone, IAEA, INDC(NDS)-0833, 2021). A site's number counts its element's sites in the structure's order.", "Spin–orbit coupling is left out, which can move the gradients at and beside Ce. In our tests it moved some heavy elements' by next to nothing, and Bi's in Bi₂Se₃ by over half.", "The gradients are those of the magnetic state, whose order, uneven filling of the orbitals or slight distortion can give a site a gradient or an asymmetry that the structure's symmetry forbids. Where it makes a site's atoms differ, the largest is given. An NQR line leaves out the hyperfine field of that order, which would split it.", "The remaining notes are on the crystal's structure and ground state.", "r²SCAN leaves the 4f electron of trivalent Ce at the Fermi level, which can make an insulator a metal. A partly filled 4f shell has several states in r²SCAN, and a calculation can end in one that is up to 0.1 eV per atom above the lowest.", "r²SCAN can give a metal moments that are too large, or that the real one lacks, and can choose the wrong order."], "caution": "Some of these results are doubtful; see the notes after them.", "structure": {"cell": {"a": 3.5, "c": 8.603}, "sites": [["Ce", "1a", 0, 0, 0], ["Y", "2d", "1/3", "2/3", 0.3385], ["N", "1b", 0, 0, 0.5], ["N", "2d", "1/3", "2/3", 0.8292]], "relaxed_in": "r²SCAN", "starting_structure": "a calculated one from the Alexandria database"}, "values": {"sites": {"Ce": {"Vzz_1e21_V_per_m2": null}, "Y": {"Vzz_1e21_V_per_m2": 0.35, "asymmetry": 0.0}, "N1": {"Vzz_1e21_V_per_m2": 0.1, "asymmetry": 0.0, "Vzz_axis": "along c", "isotope": "14N", "quadrupole_coupling_size_MHz": 0.05, "highest_NQR_line_MHz": 0.038}, "N2": {"Vzz_1e21_V_per_m2": 0.14, "asymmetry": 0.0, "Vzz_axis": "along c", "isotope": "14N", "quadrupole_coupling_size_MHz": 0.071, "highest_NQR_line_MHz": 0.053}}}, "ground_state": {"method": "r²SCAN", "program": "dft", "energy_above_hull_meV_per_atom": 12, "magnetic_order": "ferromagnetic", "kind_of_order_is_decided_in_this_method": false}, "notes_on_the_results": {"notes": ["In 10²¹ V/m², Vzz comes out as −1.94 (asymmetry 0.00) at Ce. That isn't given as a value, since the f shell may be partly filled, and this calculation can't be relied on for which of its orbitals are filled.", "By Löwdin's projections, N1's p orbital along the axis of Vzz holds 1.42 electrons, and the two across it 1.43 each on average; N2's p orbital along the axis of Vzz holds 1.39 electrons, and the two across it 1.39 each on average. These counts move charge from anions to cations, so they compare only between sites with like neighbours, and to about 0.03 electron. In our tests an imbalance of under 0.2 electron followed the gradient poorly.", "At Y, a coarser mesh of k-points may change the gradient by up to a quarter, or by 0.04 × 10²¹ V/m² where it is small.", "The remaining notes are on the crystal's structure and ground state.", "The magnetic order is undecided, since the lowest states are too close to rank with confidence."]}, "run_times": {"this_property": ["r²SCAN single point with electric field gradients, 2 runs (6 atoms, spin-polarised): 29 s (1,944 k-points) and 52 s (4,608 k-points) on 16 vCPUs (Intel Xeon).", "r²SCAN single point (6 atoms, 1,152 k-points, spin-polarised): 51 s on 4 vCPUs (Intel Xeon).", "Together these used 25 vCPU-minutes."]}}